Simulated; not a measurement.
{"formula": "Zr4RhPd", "space_group": "P4/mmm", "property": "orbital make-up of the electronic states", "method": {"name": "r²SCAN, with Löwdin's projections of the states", "program": "our DFT code", "known_error": "In our tests on 61 crystals, our DFT code and VASP agreed within 0.05 eV on a centre and 1 point on a share nine times in ten, but another choice of orbitals often changes a share by 10 to 60% of itself, and typically moves a centre by 0.1 eV, or by 0.3 for an early metal's d and 0.7 for a metal's p."}, "notes": ["Our DFT code projects the states on free atoms' orbitals, made orthogonal by Löwdin's method, and our own script averages over energy, so counts and shares are approximate.", "A shell's centre is the mean energy of the middle 80% of its filled states, over all its element's atoms, and its marks are the means around their 10% and 90% points. Its count includes its share of the bonds, so a formally empty shell has one too.", "Energies are from the Fermi level, and states are counted down to −12 eV, or −17 for Zr 4d. A shell may have gaps between its marks, so its centre is a mean and needn't be a level. Weight in a distant band can pull a mark far out, and the centre too.", "Densities of states are of both spins, and are converged to about 5%, except beside narrow peaks and in dips. Those at the Fermi level are averaged over about 0.1 eV, so beside a steep edge they take in its tail.", "The rest of the states lies in shells that aren't named, such as most elements' outer s, or in no orbital, as between the atoms. Most metals' empty p shells aren't projected on, so their neighbours' counts and shares take in part of that weight."], "structure": {"cell": {"a": 3.315, "c": 10.738}, "sites": [["Zr", "2g", 0, 0, 0.3414], ["Zr", "2h", 0.5, 0.5, 0.1516], ["Rh", "1a", 0, 0, 0], ["Pd", "1d", 0.5, 0.5, 0.5]], "relaxed_in": "r²SCAN", "starting_structure": "a calculated one from the Open Quantum Materials Database"}, "values": {"filled_shells": {"Zr 4d": {"electrons_per_atom": 3.0, "centre_eV": -1.76, "lower_mark_eV": -4.0, "upper_mark_eV": -0.4}, "Rh 4d": {"electrons_per_atom": 8.3, "centre_eV": -2.98, "lower_mark_eV": -4.0, "upper_mark_eV": -1.3}, "Pd 4d": {"electrons_per_atom": 9.2, "centre_eV": -3.82, "lower_mark_eV": -4.5, "upper_mark_eV": -2.4}}, "states_at_the_fermi_level_per_eV_per_atom": 0.76, "mean_states_per_eV_per_atom_in_ranges_from_the_fermi_level": {"−1.5 to 0 eV": 1.03, "−0.3 to 0 eV": 0.83, "0 to 0.3 eV": 0.65, "0 to 1.5 eV": 0.94}, "shares_at_the_fermi_level_percent": {"Zr 4d": 61, "Rh 4d": 15, "Pd 4d": 6, "the rest": 18}, "states_at_the_fermi_level_per_eV_per_atom_of_its_element": {"Zr 4d": 0.69, "Rh 4d": 0.68, "Pd 4d": 0.27}}, "ground_state": {"method": "r²SCAN", "program": "our DFT code", "energy_above_hull_meV_per_atom": 3, "magnetic_order": "none"}, "notes_on_the_results": {"notes": ["Within 1.5 eV of the Fermi level the density of states, per eV and atom and averaged over about 0.1 eV, is highest (1.84) at −0.75 eV. It stays above half of that from −1.08 to −0.53 eV. Within 1.5 eV of the Fermi level it is lowest (0.51) at +0.60 eV."]}, "run_times": {"this_property": ["Our DFT code, r²SCAN single point with density of states (6 atoms, 484 k-points, 2,400-point k-mesh for the density of states): 41 s on 4 vCPUs (AMD EPYC)."]}}